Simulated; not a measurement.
{"formula": "Ti2Se3S", "space_group": "Pm", "property": "one free layer's structure and bands, and the energy to peel it off the crystal", "method": {"name": "r²SCAN+rVV10", "program": "dft", "known_error": "In our tests its exfoliation energies lay within the wide scatter of measurements for three crystals and 35% under the one measurement for a fourth, and of gapless layers only graphene has been compared, whose work function it put 0.3 eV too low."}, "notes": ["The layer is polar, so its work functions are for its lower face and then its upper one, by the heights in its structure.", "The layer's values leave out spin–orbit coupling.", "The shortest contact between the crystal's layers is Se–Se.", "The layer was relaxed with about 14 Å of vacuum between its images, keeping its symmetry, and wasn't tested for distortions or unstable vibrations. Its cell is converged to about 0.3% by its stress, with any steps made between relaxations in fixed cells.", "The space group and the ground state are the bulk crystal's, as are the sizes of the errors in the later notes, though their warnings about the method hold for the layer too."], "caution": "Some of these results are doubtful; see the notes after them.", "structure": {"free_layer": {"layer_group_in_its_standard_setting": "pm11", "cell": {"a": 3.509, "b": 6.078, "gamma": 90.0}, "columns": ["element", "x", "y", "height_Å"], "atoms": [["Ti", 0.5, 0.5883, 0.015], ["Ti", 0.0, 0.0818, 0.031], ["Se", 0.0, 0.7508, -1.544], ["Se", 0.5, 0.2534, -1.529], ["Se", 0.0, 0.4182, 1.544], ["S", 0.5, 0.9193, 1.352]], "relaxed_in": "r²SCAN+rVV10"}, "bulk_crystal": {"cell": {"a": 6.078, "b": 3.509, "c": 6.026, "beta": 89.93}, "sites": [["Ti", "1a", 0, 0, 0], ["Ti", "1b", 0.4925, 0.5, 0.0045], ["Se", "1a", 0.329, 0, 0.2631], ["Se", "1a", 0.6628, 0, 0.7517], ["Se", "1b", 0.8287, 0.5, 0.2585], ["S", "1b", 0.1629, 0.5, 0.7797]], "relaxed_in": "r²SCAN+rVV10", "starting_structure": "a calculated one from the Open Quantum Materials Database"}}, "values": {"exfoliation_energy_meV_per_Å2": 21.2, "exfoliation_energy_meV_per_atom": 75, "layer_band_gap_eV": 0.0, "layer_states_at_fermi_level_per_eV_per_atom": 0.14, "layer_band_overlap_eV": 0.22, "layer_work_function_eV": [5.54, 5.53], "layer_step_in_vacuum_level_eV": 0.01, "layer_magnetic_order": "none", "layer_thickness_between_outermost_nuclei_Å": 3.09, "layer_strain_when_freed_percent": 0.0, "layer_spacing_in_the_crystal_Å": 6.03, "shortest_contact_between_layers_Å": 3.58}, "ground_state": {"method": "r²SCAN+rVV10", "program": "dft", "energy_above_hull_meV_per_atom": 1, "magnetic_order": "none"}, "notes_on_the_results": {"notes": ["The layer's bands overlap only slightly, and the method makes gaps too narrow, so the real layer may have one."]}, "run_times": {"this_property": ["r²SCAN+rVV10 single point, 11 runs (6 atoms): from 18 s (144 k-points, spin-polarised, cell with vacuum) to 36 s (1,584 k-points) on 16 vCPUs (AMD EPYC), summing to 4.4 min.", "r²SCAN+rVV10 single point, 2 runs (6 atoms, 144 k-points, cell with vacuum): 20 to 28 s each on 4 vCPUs (AMD EPYC).", "r²SCAN+rVV10 relaxation in a fixed cell, 3 runs (6 atoms, 144 k-points, cell with vacuum, 4 steps): 13 to 14 s each on 16 vCPUs (AMD EPYC), summing to 41 s.", "r²SCAN+rVV10 single point with band energies, 2 runs (6 atoms, 144 k-points, cell with vacuum): 10 s (bands at 37 k-points) and 14 s (bands at 182 k-points) on 16 vCPUs (AMD EPYC).", "Together these used 91 vCPU-minutes."]}}